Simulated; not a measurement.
{"formula": "CsSbF6", "space_group": "R-3", "property": "electric field gradients and quadrupole couplings", "method": {"name": "r²SCAN", "program": "dft", "known_error": "In our tests on 74 crystals, 83 quadrupole couplings of various elements lay typically 10% from the measured ones, and within 25% four times in five, though small ones can be far off."}, "notes": ["The gradients are for atoms at rest. Vzz is the tensor's principal value of largest size. A coupling is the size of eQVzz/h, for the isotope's tabulated quadrupole moment Q (Stone, IAEA, INDC(NDS)-0833, 2021).", "Spin–orbit coupling is left out, which can move the gradients at and beside Sb. In our tests it moved some heavy elements' by next to nothing, and Bi's in Bi₂Se₃ by over half.", "The remaining notes are on the crystal's structure and ground state.", "The gap of a halide in r²SCAN is typically 25 to 35% too narrow, by our tests."], "values": {"sites": {"Cs": {"Vzz_1e21_V_per_m2": 4.6, "asymmetry": 0.0, "isotope": "133Cs", "quadrupole_coupling_size_MHz": 0.382, "highest_NQR_line_MHz": 0.082}, "Sb": {"Vzz_1e21_V_per_m2": -1.33, "asymmetry": 0.0, "Vzz_axis": "along c", "isotope": "121Sb", "quadrupole_coupling_size_MHz": 17.5, "highest_NQR_line_MHz": 5.25}, "F": {"Vzz_1e21_V_per_m2": 15.3, "asymmetry": 0.06}}}, "structure": {"cell": {"a": 7.867, "c": 8.088}, "sites": [["Cs", "3a", 0, 0, 0], ["Sb", "3b", 0, 0, 0.5], ["F", "18f", 0.051, 0.2156, 0.6376]], "relaxed_in": "r²SCAN", "starting_structure": "a measured one from the Crystallography Open Database"}, "ground_state": {"method": "r²SCAN", "program": "dft", "energy_above_hull_meV_per_atom": 0, "magnetic_order": "none"}, "notes_on_the_results": {"notes": ["By Löwdin's projections, Sb's p orbital along the axis of Vzz holds 0.50 electrons, and the two across it 0.49 each on average. These counts move charge from anions to cations, so they compare only between sites with like neighbours, and to about 0.03 electron. In our tests an imbalance of under 0.2 electron followed the gradient poorly."]}, "run_times": {"this_property": ["r²SCAN single point with electric field gradients (8 atoms, 275 k-points): 6 s on 4 vCPUs (AMD EPYC).", "r²SCAN single point (8 atoms, 275 k-points): 9 s on 4 vCPUs (AMD EPYC).", "Together these used 60 vCPU-seconds."]}}